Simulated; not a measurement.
{"formula": "Ba2Cu3ScO6", "space_group": "P4/mmm", "property": "magnetic ground state among collinear orders", "method": {"name": "r²SCAN+U (U = 3 eV on Cu)", "program": "dft", "known_error": "It can choose the wrong order, or give one to a crystal that really has none, and on three antiferromagnets of divalent Cu in our tests, r²SCAN with a U made the strongest coupling 1.3 to 1.9 times the measured one. Its competing phases and elements may have used any of our builds. Put on one zero, their energies agreed within 0.13 meV per atom in nine of ten, but about one magnetic run in fifty ended in another state."}, "notes": ["The moments are spins alone, and a site's is that within a sphere whose radius is about 0.4 of its atom's shortest bond.", "A label such as Cu2 counts that element's sites, in the structure's order.", "In our tests on ten oxides and oxychlorides of divalent Cu, the gap in r²SCAN with a U missed measured ones by 0.4 eV on average, and was from 1.0 too narrow to 0.4 too wide."], "caution": "Some of these results are doubtful; see the notes after them.", "structure": {"cell": {"a": 3.794, "c": 11.856}, "sites": [["Ba", "2g", 0, 0, 0.1986], ["Cu", "1c", 0.5, 0.5, 0], ["Cu", "2h", 0.5, 0.5, 0.373], ["Sc", "1b", 0, 0, 0.5], ["O", "2h", 0.5, 0.5, 0.1529], ["O", "4i", 0, 0.5, 0.3886]], "relaxed_in": "r²SCAN+U (U = 3 eV on Cu)", "starting_structure": "a calculated one from the Alexandria database"}, "values": {"magnetic_order": "antiferromagnetic", "kind_of_order_is_decided_in_this_method": true, "net_moment_μB_per_formula_unit": 0.0, "site_moments_μB": {"Cu2": [0.58, -0.58]}, "list_of_orders": [{"order": "the ground state's order (spins opposed in all of the Cu2–Cu2 pairs at 3.02 Å, all at 3.79 Å and all at 8.87 Å)", "energy_meV_per_magnetic_atom": -182}, {"order": "spins opposed in none of the Cu2–Cu2 pairs at 3.02 Å, all at 3.79 Å and all at 8.87 Å", "energy_meV_per_magnetic_atom": -174}, {"order": "spins opposed in none of the Cu2–Cu2 pairs at 3.02 Å, all at 3.79 Å and none at 8.87 Å", "energy_meV_per_magnetic_atom": -174}, {"order": "spins opposed in none of the Cu2–Cu2 pairs at 3.02 Å, half at 3.79 Å and none at 8.87 Å", "energy_meV_per_magnetic_atom": -82}, {"order": "parallel spins (0.4 μB on Cu)", "energy_meV_per_magnetic_atom": 0}]}, "ground_state": {"method": "r²SCAN+U", "program": "dft", "energy_above_hull_meV_per_atom": 64}, "notes_on_the_results": {"notes": ["By their coarse meshes of k-points, the list's energies can be several meV off.", "Spins are opposed in all of the Cu2–Cu2 pairs at 3.01 Å and in all at 3.79 Å. The spins form (112) layers 1.2 Å apart, two up and two down. The pairs that O bridges at over 140° are Cu–O–Cu at 3.79 Å (169°), all opposed.", "This is the lowest state found from 11 collinear starts. The list's distances and energies, per magnetic atom, are from rougher runs with fewer k-points, on the structure relaxed from parallel spins. With the two compared states relaxed and with the full k-points, this state lies 180 meV per magnetic atom below parallel spins. The list leaves out further states, from −8.5 up. In the list, the state at 0 is a metal. The atoms that count as magnetic here are 2/3 of the Cu.", "The electrons with a U may settle in several states, and this is the lowest that a search found in this cell."]}}